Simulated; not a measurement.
{"property": "core-level binding energies and their shifts (XPS)", "surface": "α-cristobalite SiO₂(101) with 4.9 Cl per nm²", "species": "AlMe3 (trimethylaluminium), after a reaction on the surface. It is split into C2H6AlCl (with Cl from the slab, with no bond to the surface) and CH3 (bonded to the surface's Si). Within the adsorbate 1 Al–C bond opened. Within the slab 1 Si–Cl bond opened.", "structure_from": "r²SCAN+rVV10 in our DFT code relaxed it, after a search with a learned potential. That search was for the whole adsorbate and met this product on the way, so other products may lie lower, and the barrier to it wasn't calculated. In that functional it lies at -1.48 eV from the clean slab and the free adsorbate.", "series": ["Core levels of the products of the adsorption of the methylaluminium chlorides on α-cristobalite SiO₂(101) with 4.9 Cl per nm², changing the number of Cl", "Core levels of the products of the adsorption of compounds of Al on α-cristobalite SiO₂(101) with 4.9 Cl per nm², changing the ligands", "Core levels of the products of the adsorption of the compounds MMe3 on α-cristobalite SiO₂(101) with 4.9 Cl per nm², changing the central atom M", "Core levels of the products of the adsorption of AlMe3 on α-cristobalite SiO₂(101), changing how the surface is ended"], "slab": "The slab was cut from the bulk crystal, with two sheets of tetrahedra. Its lowest layers are held at the bulk's places, and their cut bonds are capped with H. Its top was annealed with the learned potential PET-MAD-S 1.6, and r²SCAN+rVV10 then chose among several forms. Here its cell has 56 O, 32 Si, 17 H, 8 Cl, Al and 3 C in all, on 1.63 nm², which makes 0.61 of the added species per nm².", "definition": "A binding energy is the energy that takes one electron out of that atom's core shell, with the other electrons relaxed and the nuclei held, as in the main line of an X-ray photoelectron spectrum (XPS). It counts from the clean face's vacuum level, with the substrate's own lines held where they are on the clean face, as spectra are aligned in practice. A measured spectrum counts from the sample's Fermi level, and so lies several eV lower, so it's the distances between the lines here, the substrate's included, that compare with one. A shift is this line less the other, so that a positive one is a higher binding energy. Its initial-state part is the change in the depth of the shell's Kohn–Sham level without a hole, and its final-state part is the rest, which is negative where the hole is better screened. Satellites, multiplets and vibrations are left out.", "method": "Plane-wave PAW DFT in VASP 6.6.1, in r²SCAN, HSE06 and PBEsol, all on that one structure, with a cutoff of 450 eV, real-space projectors, Gaussian smearing of 0.05 eV, the Γ point, and the Coulomb kernel cut off across the vacuum. The PAW files are O, Si_GW, H, Cl_GW, Al_GW and C. Each energy is the difference of two self-consistent total energies, with and without the hole (ΔSCF). The hole is spherical and has no spin, and the rest of the core is frozen. The runs have no spin. The electron leaves the slab. Our own classical correction turns the thin slab, with a hole in every cell, into a thick solid with one hole. It treats the hole as a charge in a layered dielectric (after Komsa and Pasquarello, Phys. Rev. Lett. 110, 095505, 2013), whose permittivity is the slab's own answer to a field in r²SCAN. With a hole the bands' fillings are held, with few or no empty bands, so VASP's warnings of too few bands and of their order are expected. The energy is minimised until a step gains under 3 meV, or for at most 16 steps (twice, if those still gain over 30), in PBEsol from the ground state's orbitals, and then in each other functional from the last one's. That aims at the state which grows out of the ground state, though where the hole pulls an empty level down, electrons can drift into it. Charges are Bader's, from critic2, and count the hole's own. They're only a rough guide to a shift, since a hole makes its atom's basin swell, and the border between two atoms of one element moves easily. So a species' gain of Bader electrons overstates what the hole draws from the slab, most of all where its atom is bonded to the surface. A bond here is a distance within about 0.4 Å of the sum of two covalent radii. For H that is 0.3 Å, so a line's fragment may be named without an H that bridges to the surface.", "scale": "The calculation gives only differences, so each functional is made to match one measured line of each element, which no shift depends on: Al 2p3/2 at 72.7 eV from the Fermi level in aluminium (as given by Preobrajenski et al., 2021), with HSE06 made to match r²SCAN on AlCl3 gas instead; C 1s at 290.84 eV in CH4 gas (as given by Wang and Chong, 2025); Si 2p3/2 at 107.1 eV in SiH4 gas (our estimate from the 107.3 eV that Ozaki et al., 2016 give for Si 2p, which we take for the doublet's centre); Cl 2p3/2 at 207.39 eV in HCl gas (as given by Beach, 1985); O 1s at 539.9 eV in H2O gas (as given by Ozaki et al., 2016). ", "known_errors": "Our lab check was on OH, water and small molecules on oxides, half of them on TiO₂. r²SCAN missed 14 measured shifts between two lines of one element in one sample by 0.30 eV on average, or 11% of their mean size (HSE06 by 0.31 eV and PBEsol by 0.29 eV), and by 1.1 at most, and had the right sign in 14 of the 14 of 0.2 eV or more. It missed 4 distances between lines of unlike elements by 0.34 eV on average, or 0.16% (HSE06 by 0.26 eV and PBEsol by 0.53 eV), and by 0.5 at most. That met our own marks. It had no case like this one, with such a species on this sort of substrate, so these values' errors may be larger. The scale of Al is set in a metallic crystal, and carries over to other materials less well. On such scales r²SCAN's binding energies of gases were off from measurements by -0.1 to +0.1 eV for Sn, -1.2 to -0.3 eV for Ti, -1.1 to -0.3 eV for Cr, +0.3 to +0.4 eV for Fe and +0.2 to +0.9 eV for Co (at most 0.3%), and no other element was tested. A distance between such a line and another element's has that error too, and shifts between like compounds should be surer. On the molecules by which we chose the PAW files, r²SCAN's shifts differed on average from those of all-electron PySCF, whose whole core relaxes, by 0.15 eV for Al (6%; 6 molecules; 0.09 eV in the final-state part alone), 0.05 eV for C (1%; 10 molecules; 0.03 eV in the final-state part alone), 0.18 eV for Si (7%; 6 molecules; 0.11 eV in the final-state part alone), 0.09 eV for Cl (3%; 7 molecules; 0.03 eV in the final-state part alone) and 0.03 eV for O (2%; 8 molecules; 0.05 eV in the final-state part alone). In tests on a few insulators and semiconductors, a line moved by 0.03 eV on average and 0.16 at most with the holes twice as far apart, at the same coverage (21 holes, in PBEsol); by 0.03 eV on average and 0.10 at most with a thicker slab (9 holes, in PBEsol); by 0.01 eV on average and 0.08 at most with a finer k-mesh (15 holes, in PBEsol); by 0.03 eV on average and 0.13 at most with a cutoff of 600 eV and exact projectors (9 holes, in r²SCAN). Between our thin slabs of one compound, the distance of the substrate's own lines from each other varies by up to about 0.4 eV (0.7 in SrTiO₃). No shift of a surface species from a free molecule was checked against measurements, and such a one also has the error of the face's vacuum level. The lines are for this coverage, and include the field of the species in the other cells. In three PBEsol tests outside metals, a quarter of the coverage moved a line by 0.14 to 0.37 eV, or 14 to 27% of the species' change to the vacuum level. A line also depends on its structure: bonds 0.02 Å shorter moved one molecule's Hf 4f by 0.22 eV.", "substrate": {"about": "Its own lines are of a hole on one atom near the clean slab's middle, which is only 5 Å under its outermost atoms, moved by their initial-state shifts to the mean of that element's atoms there.", "binding_energy_eV": {"Si 2p3/2": {"r²SCAN": 109.04, "HSE06": 109.07, "PBEsol": 108.77}, "O 1s": {"r²SCAN": 538.46, "HSE06": 538.41, "PBEsol": 538.41}}, "electronic_permittivity_in_the_slab's_middle_in_r²SCAN": 2.3, "change_of_the_vacuum_level_from_the_clean_face's_in_r²SCAN_eV": 0.03}, "lines": [{"line": "Al 2p3/2", "atom": "Al1", "which_is": "Al in C2H6Al, bonded to 2 C, and to Cl of the surface", "atoms_like_it_with_itself": 1, "bond_lengths_ang": {"C": [1.94, 1.94], "surface Cl": [2.13]}, "height_over_the_clean_face's_outermost_heavy_atom_ang": 1.5, "binding_energy_eV": {"r²SCAN": 79.37, "HSE06": 79.34, "PBEsol": 79.21}, "shifts": [{"from": "free AlMe3's Al bonded to 3 C", "eV": {"r²SCAN": 0.03, "HSE06": 0.04, "PBEsol": -0.11}, "initial-state_part_in_r²SCAN_eV": 0.91, "final-state_part_in_r²SCAN_eV": -0.88}], "in_r²SCAN": {"bader_charge_without_and_with_the_hole_e": [2.28, 2.31], "species'_gain_of_bader_electrons_with_the_hole": 0.36, "correction_for_the_hole's_images_already_included_eV": 2.24}}, {"line": "C 1s", "atom": "C2", "which_is": "C in CH3, bonded to 3 H, and to Si of the surface", "atoms_like_it_with_itself": 1, "bond_lengths_ang": {"H": [1.09, 1.09, 1.09], "surface Si": [1.83]}, "height_over_the_clean_face's_outermost_heavy_atom_ang": -0.6, "binding_energy_eV": {"r²SCAN": 289.68, "HSE06": 289.71, "PBEsol": 289.68}, "shifts": [{"from": "free AlMe3's C bonded to 3 H and Al", "eV": {"r²SCAN": 0.22, "HSE06": 0.23, "PBEsol": 0.13}, "initial-state_part_in_r²SCAN_eV": 1.01, "final-state_part_in_r²SCAN_eV": -0.79}], "in_r²SCAN": {"bader_charge_without_and_with_the_hole_e": [-0.88, -1.46], "species'_gain_of_bader_electrons_with_the_hole": 0.21, "correction_for_the_hole's_images_already_included_eV": 2.02}}, {"line": "C 1s", "atom": "C3", "which_is": "C in C2H6Al, bonded to 3 H and Al", "atoms_like_it_with_itself": 2, "bond_lengths_ang": {"H": [1.09, 1.09, 1.09], "Al": [1.94]}, "height_over_the_clean_face's_outermost_heavy_atom_ang": 2.8, "binding_energy_eV": {"r²SCAN": 289.02, "HSE06": 289.06, "PBEsol": 289.08}, "shifts": [{"from": "free AlMe3's C bonded to 3 H and Al", "eV": {"r²SCAN": -0.43, "HSE06": -0.42, "PBEsol": -0.46}, "initial-state_part_in_r²SCAN_eV": 0.25, "final-state_part_in_r²SCAN_eV": -0.68}], "in_r²SCAN": {"bader_charge_without_and_with_the_hole_e": [-0.75, -1.38], "species'_gain_of_bader_electrons_with_the_hole": 0.11, "correction_for_the_hole's_images_already_included_eV": 2.37}}, {"line": "Si 2p3/2", "atom": "Si4", "which_is": "surface Si bonded to 3 O, and to C of the species", "atoms_like_it_with_itself": 1, "bond_lengths_ang": {"O": [1.63, 1.63, 1.64], "species C": [1.83]}, "height_over_the_clean_face's_outermost_heavy_atom_ang": -2.3, "binding_energy_eV": {"r²SCAN": 108.17, "HSE06": 108.2, "PBEsol": 107.97}, "shifts": [{"from": "the substrate's own line", "eV": {"r²SCAN": -0.87, "HSE06": -0.87, "PBEsol": -0.81}, "initial-state_part_in_r²SCAN_eV": -0.81, "final-state_part_in_r²SCAN_eV": -0.06}], "in_r²SCAN": {"bader_charge_without_and_with_the_hole_e": [3.12, 3.0], "correction_for_the_hole's_images_already_included_eV": 1.96}}, {"line": "Cl 2p3/2", "atom": "Cl5", "which_is": "surface Cl bonded to Al of the species", "atoms_like_it_with_itself": 1, "bond_lengths_ang": {"species Al": [2.13]}, "height_over_the_clean_face's_outermost_heavy_atom_ang": 1.4, "binding_energy_eV": {"r²SCAN": 204.39, "HSE06": 204.36, "PBEsol": 204.36}, "in_r²SCAN": {"bader_charge_without_and_with_the_hole_e": [-0.83, 0.01], "correction_for_the_hole's_images_already_included_eV": 2.22}}], "agreement_of_the_functionals": {"shifts_whose_sign_they_agree_on": 3, "shifts_whose_sign_they_disagree_on": 0, "other_shifts_within_0.1_eV_of_zero_in_one_or_more": 1, "their_mean_span": "0.09 eV, or 23% of the shifts' mean size"}, "clean_face's_top_atoms'_binding_energies_in_r²SCAN_eV": ["Cl bonded to Si, 0.0 Å deep: 205.94", "Si bonded to 3 O and Cl, 1.9 Å deep: 109.19", "Si bonded to 4 O, 2.9 Å deep: 109.10", "Cl bonded to Si, 0.4 Å deep: 205.95", "Si bonded to 3 O and Cl, 2.4 Å deep: 109.21"], "structure": {"about": "In Å, with z along the outward normal. The atoms with lines are numbered, and the rest of the species and the slab's nearest atoms follow.", "cell_ang": [[12.857, 0.0, 0.0], [-2.052, 12.692, 0.0], [0.0, 0.0, 23.0]], "atoms": ["Al1 0.00 0.00 0.00", "C2 -2.63 4.01 -2.14", "C3 1.39 0.48 1.27", "Si4 -2.44 3.43 -3.86", "Cl5 -1.66 1.33 -0.13", "H -1.67 4.22 -1.66", "H -3.12 3.24 -1.54", "H -3.24 4.91 -2.11", "H 1.64 1.55 1.22", "H 2.31 -0.09 1.11", "H 1.06 0.29 2.29", "C -0.28 -1.75 -0.79", "H 0.65 -2.31 -0.88", "H -0.97 -2.34 -0.18", "H -0.74 -1.67 -1.78", "O -1.77 4.54 -4.85", "O -1.51 2.10 -3.99", "O -3.90 3.03 -4.49", "Cl 1.43 1.02 -2.04", "O -5.22 5.25 -4.05", "O -0.91 9.25 -3.40", "Cl -2.50 7.57 -1.57", "O -3.52 9.21 -3.86", "O -2.60 -0.24 -3.39", "Cl 1.19 4.53 -1.52", "Si -5.36 3.69 -4.47", "Si -1.66 0.56 -4.42", "O -0.18 -0.11 -4.36", "Si -1.05 5.97 -4.90", "Si -2.24 8.33 -3.42", "O 0.21 6.05 -3.88", "O -2.09 7.13 -4.49", "Cl -4.19 -1.85 -1.51", "Si 1.33 0.24 -3.95"]}, "run_times": ["the ground state of a slab in VASP, in PBEsol and then r²SCAN and then HSE06, with its answer to a field (117 atoms): 1,044 s on 16 vCPUs (AMD EPYC).", "a core hole of a slab in VASP, in PBEsol and then r²SCAN and then HSE06, 5 runs (117 atoms): 898 to 1,818 s each on 16 vCPUs (AMD EPYC, Intel Xeon)."]}